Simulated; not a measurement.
{"formula": "Al2Te2BrCl", "space_group": "Cm", "property": "effective masses", "method": {"name": "r²SCAN+rVV10 without spin–orbit coupling or phonons, as the bare bands' conductivity masses, averaged over each edge's carriers at 300 K", "program": "The DFT code and BoltzTraP2 26.3.1", "known_error": "In our tests against HSE06 with spin–orbit coupling, r²SCAN's mean masses were 8% off for the electrons of 12 semiconductors and 13% off for the holes of nine, which were mostly too light."}, "notes": ["A carrier's mass is the harmonic mean over directions.", "The distance to the next band is the least at one k-point, among the states within 0.1 eV of the edge.", "Spin–orbit coupling on its heavy atoms can change the masses markedly.", "Coordinates of k are in the reciprocal axes of the conventional cell.", "The remaining notes are on the crystal's structure and ground state.", "The gap in r²SCAN+rVV10 is typically 20 to 30% too narrow, by our tests.", "With spin–orbit coupling a gap in r²SCAN+rVV10 is usually too narrow, so it needn't be nearer the real one than the gap without."], "caution": "Some of these results are doubtful; see the notes after them.", "values": {"electron_mass_mₑ": 0.36, "electron_masses_by_direction_mₑ": {"along b": 0.14, "at 17° from c": 0.94, "at 17° from the normal to the bc plane": 4.8}, "electron_density_of_states_mass_mₑ": 0.8, "effective_density_of_conduction_states_at_300_K_per_cm3": 1.8e+19, "conduction_bottom_at": "zone-boundary point k = (0, 0, 0.5)", "distance_to_the_next_conduction_band_eV": 1.29, "hole_mass_mₑ": 0.65, "hole_masses_by_direction_mₑ": {"along b": 0.25, "at 32° from the normal to the ab plane": 2.5, "at 9° from [10−1]": 3.7}, "hole_density_of_states_mass_mₑ": 1.2, "effective_density_of_valence_states_at_300_K_per_cm3": 3.1e+19, "valence_top_at": "Γ", "distance_to_the_next_valence_band_eV": 0.04}, "structure": {"cell": {"a": 15.067, "b": 4.053, "c": 6.277, "beta": 92.32}, "sites": [["Al", "2a", 0, 0, 0], ["Al", "2a", 0.3315, 0, 0.0796], ["Te", "2a", 0.4938, 0, 0.2709], ["Te", "2a", 0.838, 0, 0.8087], ["Br", "2a", 0.1094, 0, 0.7624], ["Cl", "2a", 0.2299, 0, 0.3016]], "relaxed_in": "r²SCAN+rVV10", "starting_structure": "a calculated one from the Open Quantum Materials Database"}, "ground_state": {"method": "r²SCAN+rVV10", "program": "dft", "energy_above_hull_meV_per_atom": 20, "magnetic_order": "none"}, "notes_on_the_results": {"notes": ["A check of the slopes at some points suggests that the interpolation makes the holes about 10% too heavy.", "The remaining notes are on the crystal's structure and ground state.", "The crystal's relaxation moved far from the starting structure."]}, "run_times": {"this_property": ["r²SCAN+rVV10 single point with band energies (6 atoms, 48 k-points, bands at 82 k-points): 11 s on 4 vCPUs (Intel Xeon).", "r²SCAN+rVV10 single point with band energies, 4 runs (6 atoms, 48 k-points): from 4 s (bands at 262 k-points) to 13 s (bands at 320 k-points) on 16 vCPUs, summing to 27 s.", "BoltzTraP2, band interpolation and Boltzmann transport (6 atoms, 3 bands, 557 irreducible k-points): 4 s on 4 vCPUs (Intel Xeon).", "Together these used 8.2 vCPU-minutes."]}}